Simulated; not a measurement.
{"formula": "Ag2PSe3", "space_group": "P2_12_12_1", "property": "refractive index and optical absorption", "method": {"name": "r²SCAN by independent particles, moved to HSE06's gap, without excitons, local fields, phonons or spin–orbit coupling", "program": "dft", "known_error": "In our tests on 54 crystals with direct gaps over 1.2 eV, it missed the refractive index measured below the gap by 3% on average, while Abbe numbers were about a quarter too high, and absorption near the edge was often only half the measured."}, "notes": ["Local fields, which are strong in a molecule or a molecular ion, would lower the index most along its bonds, and can halve the birefringence.", "The onsets share the error of HSE06's gap. In our tests on 80 compounds of Cu or Ag, HSE06 missed the measured gap by 0.35 eV on average, and was usually too narrow.", "The remaining notes are on the crystal's structure and ground state.", "r²SCAN puts Cu's and Ag's filled d levels too high, so such a compound's gap is typically 0.6 to 1.1 eV too narrow, and can close."], "caution": "Some of these results are doubtful; see the notes after them.", "values": {"refractive_index_at_long_wavelengths": 2.85, "electronic_permittivity": 8.15, "refractive_index_at_589_nm": 3.36, "refractive_index_at_589_nm_by_polarisation": {"along a": 3.44, "along b": 3.46, "along c": 3.19}, "birefringence_at_long_wavelengths": 0.181, "birefringence_at_589_nm": 0.263, "abbe_number": null, "onset_of_direct_absorption_at_1_per_μm_eV": 2.08, "onset_above_band_gap_eV": 0.21, "onset_of_direct_absorption_at_10_per_μm_eV": 2.5, "direct_absorption_at_589_nm_per_μm": 1.3, "efficiency_of_an_ideal_solar_cell_0.5_μm_thick_by_direct_absorption_percent": 19.2}, "structure": {"cell": {"a": 6.583, "b": 11.653, "c": 14.475}, "sites": [["Ag", "4a", 0.0325, 0.1966, 0.1094], ["Ag", "4a", 0.081, 0.3834, 0.6256], ["Ag", "4a", 0.0884, 0.6391, 0.6122], ["Ag", "4a", 0.2279, 0.2883, 0.3715], ["P", "4a", 0.07, 0.0049, 0.4558], ["P", "4a", 0.1112, 0.9707, 0.2991], ["Se", "4a", 0.0831, 0.6753, 0.0367], ["Se", "4a", 0.1103, 0.363, 0.9859], ["Se", "4a", 0.1288, 0.9868, 0.0187], ["Se", "4a", 0.1937, 0.4725, 0.2616], ["Se", "4a", 0.2051, 0.8831, 0.745], ["Se", "4a", 0.2364, 0.1962, 0.7867]], "relaxed_in": "r²SCAN", "starting_structure": "a measured one from the Crystallography Open Database"}, "ground_state": {"method": "r²SCAN", "program": "dft", "energy_above_hull_meV_per_atom": 0, "magnetic_order": "none"}, "notes_on_the_results": {"notes": ["Every transition is moved up by 0.50 eV, which makes the least direct gap 1.87 eV, as in HSE06. That is also its band gap.", "The transition across r²SCAN's least direct gap, at Γ, is forbidden or nearly so: its Kane energy 2|p|²/m is under 0.01 eV. The first transition at that point whose mean Kane energy is 1 eV or more lies 1.03 eV higher.", "The polarisations' onsets lie close together: their spread, from where one reaches 1 per μm to where all do, is 0.04 eV.", "Up to 9 eV, the mean ε₂, smoothed by 0.1 eV, has a peak of 10 at 4.2 eV.", "Light of 589 nm lies above the direct gap, so the index there is the real part of a complex one, which we haven't tested and which can change fast with the wavelength. The mean index rises by 0.3266 from 656 to 486 nm, for an Abbe number of 7.3, which doesn't count, since the crystal absorbs at or near those wavelengths.", "Sunlight (AM1.5G) offers 17.6 mA/cm² above the band gap of 1.87 eV, of which a film 500 nm thick on a mirror, with no reflection at its front, absorbs 13.3. With only the radiative loss of a perfect absorber with that gap, a film's efficiency would be 19.2%."]}, "run_times": {"this_property": ["HSE06 single point with band energies (48 atoms, 4 k-points, bands at 8 k-points): 1.9 min on 32 vCPUs (AMD EPYC).", "r²SCAN single point with independent-particle optics (48 atoms, 16 k-points, 8-point k-mesh for the optics, 569 bands, k·p interpolation between the k-points): 2.1 min on 16 vCPUs (AMD EPYC).", "r²SCAN single point with independent-particle optics (48 atoms, 16 k-points, 1 k-point for the optics, 69 empty bands): 95 s on 16 vCPUs (AMD EPYC).", "Together these used 2.0 vCPU-hours."]}}